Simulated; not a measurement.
{"formula": "C12H8Br2FeN4", "space_group": "Pnnm", "property": "band gap and magnetic moments under pressure", "method": {"name": "r²SCAN+rVV10, from cells of slightly less and more volume with the shape and atoms relaxed, at 0 K", "program": "dft", "known_error": "In our tests of r²SCAN on nine mostly stiff crystals without moments, the gap's dE/d ln V was on average 1.0 eV from the measured one and its dE/dP 7 meV per GPa, though a soft crystal's error per GPa can be many times that, and those tests say nothing of a magnet's slopes."}, "notes": ["The remaining notes are on the crystal's structure and ground state.", "Without a U, the gap in r²SCAN+rVV10 of a compound with moments on an open d shell can be several times too narrow.", "r²SCAN+rVV10 can choose the wrong magnetic order, or give one to a crystal that really has none."], "caution": "Some of these results are doubtful; see the notes after them.", "structure": {"cell": {"a": 6.915, "b": 26.867, "c": 3.685}, "sites": [["Fe", "2a", 0, 0, 0], ["C", "4g", -0.0527, 0.2004, 0], ["C", "4g", 0.0142, 0.1125, 0], ["C", "4g", 0.0854, 0.1611, 0], ["C", "4g", 0.2853, 0.1689, 0], ["C", "4g", 0.3211, 0.0801, 0], ["C", "4g", 0.4027, 0.1272, 0], ["N", "4g", 0.1747, 0.7702, 0], ["N", "4g", 0.1289, 0.0726, 0], ["H", "4g", 0.1397, 0.8945, 0], ["H", "4g", 0.3438, 0.2062, 0], ["H", "4g", 0.4108, 0.047, 0], ["H", "4g", 0.4416, 0.869, 0], ["Br", "4g", 0.2561, 0.4711, 0]], "relaxed_in": "r²SCAN+rVV10", "starting_structure": "a measured one from the Crystallography Open Database"}, "values": {"gap_slope_with_pressure_meV_per_GPa": null, "gap_slope_with_log_volume_eV": null, "least_direct_gap_slope_with_log_volume_eV": null, "log_moment_slope_with_log_volume": null, "hydrostatic_bulk_modulus_GPa": null}, "ground_state": {"method": "r²SCAN+rVV10", "program": "dft", "energy_above_hull_meV_per_atom": 290, "band_gap_eV": 1.09, "magnetic_order": "antiferromagnetic"}, "notes_on_the_results": {"notes": ["Under pressure the cell has a strain that costs next to nothing, so no slope is given.", "Its elastic constants didn't settle whether the structure is mechanically stable, and these results are for it with its symmetry kept.", "The remaining notes are on the crystal's structure and ground state.", "The crystal's relaxation moved far from the starting structure.", "Its volume ends 7% smaller than in the measured structure from which it began. The calculation leaves out thermal and zero-point expansion."]}, "run_times": {"this_property": ["r²SCAN+rVV10 relaxation in a fixed cell, 5 runs (108 atoms, 30 k-points, spin-polarised): from 1.8 min (4 steps) to 5.2 min (11 steps) on 16 vCPUs (AMD EPYC), summing to 16 min."]}}